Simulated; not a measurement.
{"formula": "Sr2TiRuO6", "space_group": "I4/m", "property": "phonon spectrum", "method": {"name": "harmonic phonons by finite displacements in r²SCAN", "program": "The DFT code for the forces and phonopy 4.13 for the interpolation, with our own scripts for the force constants and sums", "known_error": "In our tests on crystals that r²SCAN makes magnetic metals, the highest optical frequency at Γ, without any longitudinal shift, was typically 4% from the measured one and at worst 19% (12 crystals), but it gave a stable ferromagnet (hcp Co) a large imaginary mode in two programs."}, "notes": ["The force constants are from frozen waves at 4 distinct wavevectors, on a superlattice that is at least 11 Å across. The softest waves were calculated again with more k-points.", "The electrons are smeared by 0.15 eV, which weakens any anomaly that comes from the Fermi surface.", "The sums over the modes are given whether or not the crystal survives to each temperature, and leave out anharmonicity, thermal expansion, the electrons' part and the spins' part.", "The k-points can move a metal's low modes far: in our tests a denser mesh raised one by half in one metal, and made a large imaginary one real in another.", "The spectrum is that of this magnetic state, and weak moments that the real metal lacks could hide an instability.", "An instability that the Fermi surface causes between the calculated wavevectors could be missed, as could a weak one to a uniform strain.", "The Debye temperature is that of a Debye spectrum with the same mean frequency, and can lie far from the usual one, which rests on the sound waves.", "The dispersion's lines are in the reciprocal axes of the conventional cell, and run from Γ up to the wave that doubles the primitive cell. A point with * is interpolated, which is least sure for the lowest branches, and can make a real mode imaginary.", "Wavevectors q are in the reciprocal axes of the conventional cell.", "The remaining notes are on the crystal's structure and ground state.", "Without a U, r²SCAN can turn an insulating oxide or halide with moments into a metal.", "r²SCAN can give a metal moments that are too large, or that the real one lacks, and can choose the wrong order."], "caution": "Some of these results are doubtful; see the notes after them.", "structure": {"cell": {"a": 5.53, "c": 7.845}, "sites": [["Sr", "4d", 0, 0.5, 0.25], ["Ti", "2a", 0, 0, 0], ["Ru", "2b", 0, 0, 0.5], ["O", "4e", 0, 0, 0.2487], ["O", "8h", 0.23, 0.2671, 0]], "relaxed_in": "r²SCAN", "starting_structure": "a calculated one from the Open Quantum Materials Database"}, "values": {"has_imaginary_modes": null, "highest_frequency_cm-1": 805, "optical_frequencies_at_gamma_cm-1": [11, 11, 94, 136, 136, 139, 140, 140, 147, 303, 303, 311, 323, 324, 324, 369, 369, 369, 413, 415, 415, 566, 566, 568, 616, 618, 805], "frequencies_at_zone_boundary_cm-1": {"q = (1/2, 1/2, 0)": [40, 100, 106, 116, 117, 119, 147, 152, 153, 194, 260, 280, 282, 284, 284, 318, 321, 324, 331, 333, 411, 411, 439, 454, 506, 554, 555, 557, 561, 769], "q = (0, 0, 1)": [77, 104, 104, 104, 112, 112, 151, 151, 169, 195, 261, 275, 275, 280, 280, 323, 323, 328, 328, 332, 411, 411, 435, 454, 508, 556, 556, 556, 557, 769], "q = (1/2, 0, 1/2)": [101, 104, 107, 112, 113, 121, 172, 174, 189, 193, 210, 232, 242, 264, 300, 307, 317, 320, 346, 349, 394, 399, 401, 451, 576, 577, 582, 583, 602, 768]}, "dispersion_cm-1": {"(ζ, 0, 0)": {"ζ = 0": [0, 0, 0, 11, 11, 94, 136, 136, 139, 140, 140, 147, 303, 303, 311, 323, 324, 324, 369, 369, 369, 413, 415, 415, 566, 566, 568, 616, 618, 805], "ζ = 1/2*": [93, 97, 108, 120, 122, 126, 152, 169, 174, 175, 195, 215, 264, 273, 302, 302, 308, 336, 345, 367, 373, 392, 427, 447, 564, 579, 579, 596, 601, 770], "ζ = 1": [77, 104, 104, 104, 112, 112, 151, 151, 169, 195, 261, 275, 275, 280, 280, 323, 323, 328, 328, 332, 411, 411, 435, 454, 508, 556, 556, 556, 557, 769]}, "(ζ, ζ, 0)": {"ζ = 0": [0, 0, 0, 11, 11, 94, 136, 136, 139, 140, 140, 147, 303, 303, 311, 323, 324, 324, 369, 369, 369, 413, 415, 415, 566, 566, 568, 616, 618, 805], "ζ = 1/4*": [20, 80, 83, 120, 121, 125, 129, 143, 151, 170, 174, 201, 287, 298, 302, 313, 317, 319, 347, 348, 403, 416, 418, 426, 565, 573, 574, 580, 608, 785], "ζ = 1/2": [40, 100, 106, 116, 117, 119, 147, 152, 153, 194, 260, 280, 282, 284, 284, 318, 321, 324, 331, 333, 411, 411, 439, 454, 506, 554, 555, 557, 561, 769]}, "(0, 0, ζ)": {"ζ = 0": [0, 0, 0, 11, 11, 94, 136, 136, 139, 140, 140, 147, 303, 303, 311, 323, 324, 324, 369, 369, 369, 413, 415, 415, 566, 566, 568, 616, 618, 805], "ζ = 1/2*": [74, 74, 82, 122, 125, 125, 127, 142, 142, 180, 180, 194, 294, 296, 296, 322, 323, 323, 350, 350, 407, 418, 418, 425, 561, 561, 563, 565, 587, 786], "ζ = 1": [77, 104, 104, 104, 112, 112, 151, 151, 169, 195, 261, 275, 275, 280, 280, 323, 323, 328, 328, 332, 411, 411, 435, 454, 508, 556, 556, 556, 557, 769]}}, "density_of_states": {"bin_width_cm-1": 50, "percent_of_modes": [0, 5, 18, 11, 5, 8, 16, 8, 7, 1, 2, 14, 1, 0, 0, 3, 0]}, "mean_frequency_cm-1": 317, "mean_frequency_by_element_cm-1": {"Sr": 123, "Ti": 286, "Ru": 268, "O": 396}, "debye_temperature_of_the_mean_frequency_K": 609, "widest_gap_cm-1": 144, "branch_groups": [{"branches": 24, "range_cm-1": [0, 455], "kinetic_energy_percent": {"O": 51, "Sr": 25, "Ti": 12, "Ru": 12}}, {"branches": 5, "range_cm-1": [506, 619], "kinetic_energy_percent": {"O": 96}}, {"branches": 1, "range_cm-1": [763, 805], "kinetic_energy_percent": {"O": 98}}], "zero_point_energy_meV_per_atom": 59.0, "vibrational_free_energy_meV_per_atom": {"50 K": 59, "100 K": 57, "200 K": 47, "298 K": 29, "600 K": -65, "1000 K": -246}, "vibrational_entropy_J_per_K_mol_atoms": {"50 K": 1.3, "100 K": 5.4, "200 K": 14.2, "298 K": 21.6, "600 K": 37.0, "1000 K": 49.2}, "isochoric_heat_capacity_J_per_K_mol_atoms": {"50 K": 3.4, "100 K": 9.0, "200 K": 16.5, "298 K": 20.1, "600 K": 23.5, "1000 K": 24.4}, "isochoric_specific_heat_at_298_K_J_per_g_K": 0.477, "mean_on_site_force_constant_N_per_m": {"Sr": 88, "Ti": 252, "Ru": 531, "O": 175}, "rms_displacement_along_one_axis_at_298_K_Å": null, "rms_displacement_along_one_axis_at_0_K_Å": null, "rms_displacement_by_axis_at_298_K_Å": null}, "ground_state": {"method": "r²SCAN", "program": "dft", "energy_above_hull_meV_per_atom": 0, "magnetic_order": "ferromagnetic"}, "notes_on_the_results": {"notes": ["The mode of 11 cm⁻¹ at Γ is within the calculation's noise of zero, and so might be imaginary.", "The zone's boundary is listed only where a wave doubles the cell. The softest mode there has 84% of its kinetic energy on O and 16% on Sr. O moves furthest.", "A mode at Γ or on the zone's boundary is too soft, beside the calculation's noise, to be sure of its frequency or that it's real, so the displacements are unsettled and may be far off, and the sums at 50 to 200 K are less sure than the rest.", "It's calculated as a metal, without LO–TO splitting, so if the real crystal has a gap, the top of each band of modes may be too low.", "The forces are those of its calculated ferromagnetic order at 0 K.", "The remaining notes are on the crystal's structure and ground state.", "The crystal's relaxation began in space group P4_2/n with 40 atoms in the primitive cell, and ended within 0.03 Å of the higher symmetry of space group I4/m.", "The Ru ions lie on a symmetry axis and, by a rough count from the net moment, may have their d level partly filled, and no run started from a Jahn–Teller distortion that alternates from ion to ion. So r²SCAN could have missed a gap that needs such a distortion, or an order of the orbitals or charges.", "The ground state leaves out spin–orbit coupling, which is strong on Ru, and can change or remove the moments, and with them the order and any gap."]}, "run_times": {"this_property": ["r²SCAN single point, 60 runs (spin-polarised): from 12 s (10 atoms, 8×8×8 k-mesh) to 3.5 min (20 atoms, 768 k-points) on 16 vCPUs (AMD EPYC), summing to 74 min.", "phonopy, phonon spectrum and thermal properties from given force constants (10 atoms): 2 s on 4 vCPUs (AMD EPYC).", "phonopy, phonon density of states from given force constants (10 atoms): 2 s on 4 vCPUs (AMD EPYC).", "phonopy, phonon dispersion from given force constants (10 atoms): 2 s on 4 vCPUs (AMD EPYC).", "Together these used 20 vCPU-hours."]}}